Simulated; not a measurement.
{"formula": "K2MnSe2", "space_group": "Ibam", "property": "band gap", "method": {"name": "HSE06, without phonons or spin–orbit coupling", "program": "dft", "known_error": "In our tests on eight chalcogenides of divalent manganese, HSE06 missed the measured gap by 0.3 eV on average, and was about 1 eV too narrow in the one oxide."}, "notes": ["HSE06's band edges were sought on its k-mesh, at points where the ground state's bands lie at or near their edges, and where its own levels pointed to a narrower gap. So a place that symmetry doesn't fix is usually taken from those bands, and is only rough.", "Excitations within a partly filled d shell can absorb light far below this gap.", "Coordinates of k are in the reciprocal axes of the conventional cell.", "The remaining notes are on the crystal's structure and ground state.", "r²SCAN+rVV10 can choose the wrong magnetic order, or give one to a crystal that really has none."], "structure": {"cell": {"a": 7.065, "b": 13.13, "c": 6.327}, "sites": [["K", "8j", 0.1634, 0.3543, 0], ["Mn", "4a", 0, 0, 0.25], ["Se", "8j", 0.1981, 0.1061, 0]], "relaxed_in": "r²SCAN+rVV10", "starting_structure": "a measured one from the Crystallography Open Database"}, "values": {"band_gap_eV": 3.27, "gap_type": "indirect", "valence_top_at": "near k = (0, 0, 0.4)", "conduction_bottom_at": "Γ", "least_direct_gap_eV": 3.41, "least_direct_gap_at": "Γ"}, "ground_state": {"method": "r²SCAN+rVV10", "program": "dft", "energy_above_hull_meV_per_atom": 0, "band_gap_eV": 2.62, "magnetic_order": "antiferromagnetic"}, "run_times": {"this_property": ["HSE06 single point with band energies (10 atoms, 32 k-points, bands at 5 k-points, spin-polarised): 71 s on 16 vCPUs (AMD EPYC)."]}}